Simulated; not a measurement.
{"formula": "Mg2GaPN4", "space_group": "Pmn2_1", "property": "Seebeck coefficient against doping and temperature", "of": {"carriers": "holes"}, "method": {"name": "Boltzmann equation at a constant relaxation time, on HSE06's bands with spin–orbit coupling, as our own script fitted them to its levels and r²SCAN's", "program": "The DFT code and BoltzTraP2 26.3.1"}, "notes": ["BoltzTraP2 interpolated the bands from 220 k-points that symmetry leaves distinct, and misses further points near the edges by about 1 meV.", "Each mass is that of one parabolic band with as many holes and the same conductivity or Seebeck coefficient.", "While one sign of carrier conducts, the coefficient depends on how the relaxation time changes with energy, and not on its length. The second set of values has scattering in proportion to the density of states, which in doped crystals missed measurements by more, nearly always falling short, and sometimes had the wrong sign.", "The highest power factor is sought among the dopings of 10¹⁷ to 10²¹ per cm³ that give the coefficient the carriers' own sign, and leave the Fermi level within 0.5 eV of the gap.", "Doping only moves the Fermi level in the static crystal's bands, which is crude at 10²¹ per cm³. Phonon drag and polarons are left out, and whether the crystal can be so doped or so heated isn't calculated.", "The remaining notes are on the crystal's structure and ground state.", "The gap in r²SCAN is typically 20 to 30% too narrow, by our tests."], "caution": "Some of these results are doubtful; see the notes after them.", "values": {"net_doping_per_cm3": [1e+18, 1e+19, 1e+20, 1e+21], "seebeck_coefficient_microvolt_per_K": {"300 K": [664, 466, 271, 91], "600 K": [733, 535, 337, 143], "900 K": [768, 570, 371, 175]}, "seebeck_coefficient_with_scattering_by_density_of_states_microvolt_per_K": {"300 K": [613, 416, 229, 79], "600 K": [705, 507, 311, 124], "900 K": [743, 544, 346, 151]}, "seebeck_coefficient_by_axis_microvolt_per_K": {"a": {"300 K": [664, 466, 271, 91], "600 K": [732, 534, 336, 141], "900 K": [765, 566, 368, 170]}, "b": {"300 K": [628, 430, 235, 63], "600 K": [695, 497, 299, 108], "900 K": [740, 542, 345, 156]}, "c": {"300 K": [697, 498, 301, 108], "600 K": [758, 560, 361, 164], "900 K": [801, 603, 405, 210]}}, "conductivity_over_relaxation_time_1e18_per_ohm_m_s": {"300 K": [0.016, 0.16, 1.6, 15], "600 K": [0.014, 0.14, 1.4, 13], "900 K": [0.013, 0.13, 1.3, 12]}, "conductivity_over_relaxation_time_by_axis_1e18_per_ohm_m_s": {"a": {"300 K": [0.04, 0.4, 4.0, 37], "600 K": [0.036, 0.36, 3.6, 34], "900 K": [0.032, 0.32, 3.2, 30]}, "b": {"300 K": [0.003, 0.03, 0.28, 1.9], "600 K": [0.002, 0.02, 0.2, 1.5], "900 K": [0.0015, 0.015, 0.15, 1.2]}, "c": {"300 K": [0.0041, 0.041, 0.42, 4.8], "600 K": [0.0046, 0.046, 0.46, 4.8], "900 K": [0.0047, 0.047, 0.47, 4.7]}}, "fermi_level_below_the_valence_band_top_eV": {"300 K": [-0.13, -0.07, -0.01, 0.09], "600 K": [-0.32, -0.2, -0.08, 0.07], "900 K": [-0.53, -0.35, -0.17, 0.04]}, "conductivity_mass_in_electron_masses": {"300 K": [1.8, 1.8, 1.8, 1.9], "600 K": [2.0, 2.0, 2.0, 2.1], "900 K": [2.2, 2.2, 2.2, 2.4]}, "seebeck_mass_in_electron_masses": {"300 K": [3.8, 3.8, 3.8, 3.2], "600 K": [3.2, 3.2, 3.2, 2.8], "900 K": [2.8, 2.8, 2.8, 2.6]}, "highest_power_factor_over_relaxation_time_1e10_W_per_m_K2_s": {"300 K": 16, "600 K": 28, "900 K": 36}, "doping_at_that_power_factor_per_cm3": {"300 K": 4e+20, "600 K": 7e+20, "900 K": 9e+20}, "seebeck_coefficient_at_that_power_factor_microvolt_per_K": {"300 K": 163, "600 K": 174, "900 K": 181}, "gap_of_these_bands_eV": 4.05}, "structure": {"cell": {"a": 6.144, "b": 5.633, "c": 5.075}, "sites": [["Mg", "4b", 0.2479, 0.171, 0], ["Ga", "2a", 0, 0.3542, 0.4933], ["P", "2a", 0, 0.6644, 0.9904], ["N", "2a", 0, 0.3924, 0.1112], ["N", "2a", 0, 0.6553, 0.667], ["N", "4b", 0.2226, 0.8126, 0.089]], "relaxed_in": "r²SCAN", "starting_structure": "a calculated one from the Alexandria database"}, "ground_state": {"method": "r²SCAN", "program": "dft", "energy_above_hull_meV_per_atom": 34, "magnetic_order": "none"}, "notes_on_the_results": {"notes": ["The bands are r²SCAN's, corrected by a fit to HSE06's own levels at 42 k-points. Near the edges the fit misses a point that is left out of it by about 2 meV, on average.", "The bands have a gap of 4.05 eV, against a gap of 3.13 eV in r²SCAN with spin–orbit coupling.", "Within 0.3 eV of their top, the valence bands have maxima at Γ (one valley) and at the zone-boundary point k = (0, 0, 0.5) (one valley, in one spin–orbit branch, 0.24 eV lower). Here k is in the reciprocal axes of the conventional cell. Valleys with a barrier of under 15 meV between them count as one. Where the coupling parts the spins, a valley that is named for a point may lie beside it.", "The values without an axis are for grains of all orientations side by side. It can conduct under 5% as well along b as it does at best, so the coefficient there is of little use."], "on_the_method": {"known_error": "In our only tests with gaps over 1 eV in r²SCAN, on three oxides and TiCoSb, whose gaps reach 2.2 eV, it fell short of all 14 measured coefficients, typically by a third."}}, "run_times": {"this_property": ["r²SCAN+SOC single point with band energies, 6 runs (16 atoms, 54 k-points): from 13 s (bands at 12 k-points) to 55 s (bands at 117 k-points) on 16 vCPUs (AMD EPYC), summing to 2.7 min.", "Gaussian-process model of a hybrid's correction to the bands, 3 runs: 1 to 2 s each on 4 vCPUs (Intel Xeon), summing to 5 s.", "HSE06+SOC single point with band energies, 2 runs (16 atoms, 36 k-points, light settings): 3.3 min (bands at 12 k-points) and 6.2 min (bands at 18 k-points) on 16 vCPUs (AMD EPYC).", "BoltzTraP2, band interpolation and Boltzmann transport (16 atoms, 16 bands, 220 irreducible k-points): 6 s on 4 vCPUs (Intel Xeon).", "BoltzTraP2, band interpolation and search for valleys (16 atoms, 16 bands, 220 irreducible k-points): 2 s on 4 vCPUs (Intel Xeon).", "Together these used 3.3 vCPU-hours."]}}